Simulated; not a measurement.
{"series": "Defects between the atoms in MgO, at a charge of +1, as scatterers of heat", "what_changes": "the guest", "about": "These values are gathered from the members' own records, and the series may have further members that aren't given here. A pair of members is compared in the methods that have both. The methods disagree on it if two put it in opposite orders, each by more than any stated margin, and it's otherwise too close to tell if one is within that margin. Signs are counted likewise. A percentage is null where the mean size is within the margin. Agreement between methods doesn't show that they're right.", "quantities": [{"quantity": "the thermal resistivity that 1e20 defects per cm³ add at 300 K, in m K/kW", "methods_and_checks": ["Each value is from VASP's force constants in that method, our T-matrix for one defect, and phono3py's Boltzmann equation, with our own sum over the three lowest branches. HSE06 and PBEsol take part of their force constants from r²SCAN, so the three aren't independent. Scattering by free carriers is left out, and for dopants that give them the measured added resistivity is typically four times r²SCAN's. For other impurities r²SCAN's is typically off by a factor of 1.6, either way. Both missed our pass mark of 1.5. Defects nearly always lower the conductivity, so the tally of signs says little here."], "members": [{"member": "H", "r²SCAN": 5.4, "HSE06": 5.26, "PBEsol": 5.79}, {"member": "Li", "r²SCAN": 5.49, "HSE06": 5.69, "PBEsol": 6.29}, {"member": "Na", "r²SCAN": 14.5, "HSE06": 15.4, "PBEsol": 15.7}, {"member": "Al", "r²SCAN": 16.5, "HSE06": 16.6, "PBEsol": 16.8}, {"member": "Fe", "note": "It's rough in HSE06, for a reason that its own record gives.", "HSE06": 17.4}, {"member": "Cu", "note": "It's rough in every method, for a reason that its own record gives.", "r²SCAN": 14.6, "HSE06": 15.1, "PBEsol": 15.5}], "agreement": {"all methods": {"on_each_member's_sign": {"agree": 5, "disagree": 0}, "on_each_pair's_order": {"agree": 9, "disagree": 1}}, "r²SCAN against HSE06": {"on_each_member's_sign": {"agree": 5, "disagree": 0}, "on_each_pair's_order": {"agree": 9, "disagree": 1}, "mean_difference": -0.312, "mean_absolute_difference_as_percent_of_the_mean_size": 3.2, "mean_absolute_difference_in_changes_between_members_as_percent_of_their_mean_size": 7.7}, "PBEsol against HSE06": {"on_each_member's_sign": {"agree": 5, "disagree": 0}, "on_each_pair's_order": {"agree": 10, "disagree": 0}, "mean_difference": 0.406, "mean_absolute_difference_as_percent_of_the_mean_size": 3.5, "mean_absolute_difference_in_changes_between_members_as_percent_of_their_mean_size": 3.2}}}, {"quantity": "the fall in the conductivity, as a mean over directions, at 300 K with 1e20 defects per cm³, in per cent", "methods_and_checks": ["Each value is from VASP's force constants in that method, our T-matrix for one defect, and phono3py's Boltzmann equation, with our own sum over the three lowest branches. HSE06 and PBEsol take part of their force constants from r²SCAN, so the three aren't independent. Scattering by free carriers is left out, and for dopants that give them the measured added resistivity is typically four times r²SCAN's. For other impurities r²SCAN's is typically off by a factor of 1.6, either way. Both missed our pass mark of 1.5. Defects nearly always lower the conductivity, so the tally of signs says little here."], "members": [{"member": "H", "r²SCAN": 21.4, "HSE06": 21.2, "PBEsol": 22.6}, {"member": "Li", "r²SCAN": 21.7, "HSE06": 22.6, "PBEsol": 24.1}, {"member": "Na", "r²SCAN": 42.2, "HSE06": 44.1, "PBEsol": 44.2}, {"member": "Al", "r²SCAN": 45.4, "HSE06": 45.9, "PBEsol": 45.9}, {"member": "Fe", "note": "It's rough in HSE06, for a reason that its own record gives.", "HSE06": 47.1}, {"member": "Cu", "note": "It's rough in every method, for a reason that its own record gives.", "r²SCAN": 42.3, "HSE06": 43.5, "PBEsol": 43.9}], "agreement": {"margin": 1.0, "all methods": {"on_each_member's_sign": {"agree": 5, "disagree": 0}, "on_each_pair's_order": {"agree": 8, "disagree": 0, "too_close_to_tell": 2}}, "r²SCAN against HSE06": {"on_each_member's_sign": {"agree": 5, "disagree": 0}, "on_each_pair's_order": {"agree": 8, "disagree": 0, "too_close_to_tell": 2}, "mean_difference": -0.86, "mean_absolute_difference_as_percent_of_the_mean_size": 2.7, "mean_absolute_difference_in_changes_between_members_as_percent_of_their_mean_size": 6.9}, "PBEsol against HSE06": {"on_each_member's_sign": {"agree": 5, "disagree": 0}, "on_each_pair's_order": {"agree": 9, "disagree": 0, "too_close_to_tell": 1}, "mean_difference": 0.68, "mean_absolute_difference_as_percent_of_the_mean_size": 1.9, "mean_absolute_difference_in_changes_between_members_as_percent_of_their_mean_size": 6.1}}}]}